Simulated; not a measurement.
{"formula": "Ba2MgZn4Ga3", "space_group": "P-4m2", "property": "electric field gradients and quadrupole couplings", "method": {"name": "r²SCAN", "program": "dft", "known_error": "These runs use the DFT code's usual PAW data, as the ground state did."}, "notes": ["The gradients are for atoms at rest. Vzz is the tensor's principal value of largest size. A coupling is the size of eQVzz/h, for the isotope's tabulated quadrupole moment Q (Stone, IAEA, INDC(NDS)-0833, 2021). A site's number counts its element's sites in the structure's order.", "At Ba, Mg, Zn1, Zn2 and Zn3, a coarser mesh of k-points may change the gradient by up to a quarter, or by 0.04 × 10²¹ V/m² where it is small."], "caution": "The crystal's structure or ground state is in some doubt; see the notes after the results.", "structure": {"cell": {"a": 4.518, "c": 11.101}, "sites": [["Ba", "2g", 0, 0.5, 0.2595], ["Mg", "1a", 0, 0, 0], ["Zn", "1c", 0.5, 0.5, 0.5], ["Zn", "1d", 0, 0, 0.5], ["Zn", "2g", 0, 0.5, 0.8641], ["Ga", "1b", 0.5, 0.5, 0], ["Ga", "2g", 0, 0.5, 0.6233]], "relaxed_in": "r²SCAN", "starting_structure": "a calculated one from the Alexandria database"}, "values": {"sites": {"Ba": {"Vzz_1e21_V_per_m2": 3.76, "asymmetry": 0.29, "isotope": "137Ba", "quadrupole_coupling_size_MHz": 21.5, "highest_NQR_line_MHz": 10.9}, "Mg": {"Vzz_1e21_V_per_m2": 0.26, "asymmetry": 0.0, "isotope": "25Mg", "quadrupole_coupling_size_MHz": 1.25, "highest_NQR_line_MHz": 0.375}, "Zn1": {"Vzz_1e21_V_per_m2": -1.83, "asymmetry": 0.0, "isotope": "67Zn", "quadrupole_coupling_size_MHz": 5.39, "highest_NQR_line_MHz": 1.62}, "Zn2": {"Vzz_1e21_V_per_m2": -1.22, "asymmetry": 0.0, "isotope": "67Zn", "quadrupole_coupling_size_MHz": 3.6, "highest_NQR_line_MHz": 1.08}, "Zn3": {"Vzz_1e21_V_per_m2": 2.86, "asymmetry": 0.22, "isotope": "67Zn", "quadrupole_coupling_size_MHz": 8.43, "highest_NQR_line_MHz": 2.51}, "Ga1": {"Vzz_1e21_V_per_m2": -1.12, "asymmetry": 0.0, "Vzz_axis": "along c", "isotope": "69Ga", "quadrupole_coupling_size_MHz": 4.64, "highest_NQR_line_MHz": 2.32}, "Ga2": {"Vzz_1e21_V_per_m2": 2.05, "asymmetry": 0.27, "Vzz_axis": "along c (towards a neighbouring Zn)", "isotope": "69Ga", "quadrupole_coupling_size_MHz": 8.47, "highest_NQR_line_MHz": 4.29}}}, "ground_state": {"method": "r²SCAN", "program": "dft", "energy_above_hull_meV_per_atom": 53, "magnetic_order": "ferromagnetic", "kind_of_order_is_decided_in_this_method": false}, "notes_on_the_results": {"notes": ["By Löwdin's projections in the DFT code, Ga1's p orbital along the axis of Vzz holds 0.97 electrons, and the two across it 1.06 each on average; Ga2's p orbital along the axis of Vzz holds 0.95 electrons, and the two across it 0.97 each on average. These counts move charge from anions to cations, so they compare only between sites with like neighbours, and to about 0.03 electron. In our tests an imbalance of under 0.2 electron followed the gradient poorly.", "The remaining notes are on the crystal's structure and ground state.", "The magnetic order is undecided, since no order with opposed spins was tried. DFT often gives a metal weak moments that the real one lacks, so this one's may not be real."]}, "run_times": {"this_property": ["r²SCAN single point with electric field gradients (10 atoms, 1,690 k-points, spin-polarised): 67 s on 16 vCPUs (Intel Xeon).", "r²SCAN single point with electric field gradients on a coarser k-mesh as a check (10 atoms, 784 k-points, spin-polarised): 3.2 min on 4 vCPUs (Intel Xeon).", "r²SCAN single point (10 atoms, 384 k-points, spin-polarised): 51 s on 16 vCPUs (AMD EPYC).", "Together these used 44 vCPU-minutes."]}}